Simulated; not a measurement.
{"formula": "La6Pt2AuN", "space_group": "P2_1/c", "property": "relaxed structure and formation energy", "method": {"name": "r²SCAN", "program": "dft", "known_error": "On alloys and other crystals with few anions or none in our tests, it missed measured formation enthalpies by 0.05 eV per atom and volumes by 1.5% on average. Its competing phases and elements may have used any of our builds. Put on one zero, their energies agreed within 0.13 meV per atom in nine of ten, but about one magnetic run in fifty ended in another state."}, "notes": ["The values with spin–orbit coupling rest on a further run, with no atom moved and the spins started along c. All the others leave it out.", "The hull is built from a list of measured and predicted phases of these elements, in the same method. Most of those were relaxed by a learned potential and then loosely by DFT, which in a few left the potential's cell as it was.", "In our tests the cohesive energies of 22 transition metals missed by 0.4 eV per atom on average, and a compound carries its elements' errors in proportion.", "The states at the Fermi level are averaged over about 0.1 eV.", "A label such as La1 counts that element's sites, in the structure's order.", "The formation energy is relative to double hcp La, fcc Pt, fcc Au and N₂ molecules.", "Our list of phases has no other structure of this formula, so none was compared."], "caution": "Some of these results are doubtful; see the notes after them.", "structure": {"cell": {"a": 6.907, "b": 7.563, "c": 12.495, "beta": 120.97}, "sites": [["La", "4e", 0.1202, 0.0529, 0.2717], ["La", "4e", 0.2697, 0.655, 0.0725], ["La", "4e", 0.421, 0.2004, 0.0708], ["Pt", "4e", 0.3212, 0.1088, 0.7664], ["Au", "2a", 0, 0, 0], ["N", "2d", 0.5, 0, 0.5]], "relaxed_in": "r²SCAN", "before_relaxation": {"source": "a calculated one from the Alexandria database", "space_group": "P2_1/c", "cell": {"a": 6.869, "b": 7.613, "c": 12.539, "beta": 121.28}, "sites": [["La", "4e", 0.1191, 0.05, 0.2719], ["La", "4e", 0.2685, 0.6558, 0.0728], ["La", "4e", 0.4249, 0.202, 0.0706], ["Pt", "4e", 0.3214, 0.1094, 0.7645], ["Au", "2a", 0, 0, 0], ["N", "2d", 0.5, 0, 0.5]]}}, "values": {"formation_energy_eV_per_atom": -0.969, "energy_above_hull_meV_per_atom": 77, "cohesive_energy_eV_per_atom": 5.29, "band_gap_eV": 0.0, "states_at_fermi_level_per_eV_per_atom": 0.82, "unenhanced_sommerfeld_coefficient_mJ_per_K2_per_mol_of_atoms": 1.94, "density_g_per_cm3": 8.51, "volume_Å3_per_atom": 27.98, "magnetic_order": "ferromagnetic", "kind_of_order_is_decided_in_this_method": false, "net_moment_μB_per_formula_unit": 1.02, "formation_energy_with_spin_orbit_eV_per_atom": -0.963, "band_gap_with_spin_orbit_eV": 0.0, "states_at_fermi_level_with_spin_orbit_per_eV_per_atom": 0.83, "dimensions_of_bonding": 3, "is_polar": false, "nearest_neighbours_Å": {"La–N": 2.49, "La–Pt": 2.93, "La–Au": 2.98}, "neighbours": {"La1": "1 N at 2.73 Å, 2 Pt at 2.93 and 3.09 Å, 1 Au at 3.08 Å and 4 La (2 at 3.70, 1 at 3.71 and 1 at 3.82 Å)", "La2": "1 N at 2.49 Å, 2 Pt at 3.02 and 3.06 Å, 1 Au at 3.06 Å and 6 La at 3.59 to 3.96 Å", "La3": "1 N at 2.59 Å, 1 Au at 2.98 Å, 3 Pt (1 at 3.01, 1 at 3.20 and 1 at 3.57 Å) and 6 La at 3.59 to 3.94 Å", "Pt": "7 La at 2.93 to 3.57 Å", "Au": "6 La (2 at 2.98, 2 at 3.06 and 2 at 3.08 Å) [octahedron, angles 86 to 94°]", "N": "6 La (2 at 2.49, 2 at 2.59 and 2 at 2.73 Å) [NLa₆ octahedron]"}, "lowest_mixture_of_other_formulas": [{"formula": "La3AuN", "space_group": "Pnma", "share_of_atoms": 0.5, "formation_energy_eV_per_atom": -1.03, "structure_is_from": "OQMD"}, {"formula": "La4Pt3", "space_group": "R-3c", "share_of_atoms": 0.389, "formation_energy_eV_per_atom": -1.126, "structure_is_from": "Alexandria"}, {"formula": "La7Pt3", "space_group": "P6_3mc", "share_of_atoms": 0.111, "formation_energy_eV_per_atom": -0.844, "structure_is_from": "the Materials Project"}], "energy_above_that_mixture_meV_per_atom": 77}, "notes_on_the_results": {"notes": ["DFT reaches this structure both by itself and after a learned potential has taken the relaxation's first steps. No distortion of lower symmetry was looked for, except any that an order of spins or orbitals brings, so the crystal may be unstable against one.", "The magnetic order is undecided, since a rougher run with opposed spins, which are slight within the atomic spheres, ended near or below parallel spins and wasn't followed up. DFT often gives a metal weak moments that the real one lacks, so this one's may not be real."]}, "run_times": {"relaxation_and_ground_state": ["The learned potential PET-MAD, first guess at the structure, which DFT may not use (20 atoms): 16 s on 4 vCPUs (AMD EPYC).", "r²SCAN single point, 13 runs (20 atoms): from 18 s (60 k-points, light settings) to 3.6 min (168 k-points, spin-polarised) on 16 vCPUs, summing to 16 min.", "r²SCAN relaxation, 4 runs (20 atoms): from 64 s (36 k-points, spin-polarised, 4 steps) to 6.2 min (72 k-points, spin-polarised, 9 steps) on 16 vCPUs (Intel Xeon), summing to 9.8 min.", "r²SCAN single point with band energies (20 atoms, 168 k-points, bands at 136 k-points, spin-polarised): 3.1 min on 16 vCPUs (Intel Xeon).", "r²SCAN single point with density of states (20 atoms, 36 k-points, 288-point k-mesh for the density of states, spin-polarised): 1.7 min on 16 vCPUs (Intel Xeon).", "r²SCAN+SOC single point with density of states (20 atoms, 36 k-points, 288-point k-mesh for the density of states): 6.4 min on 16 vCPUs (Intel Xeon).", "Together these used 9.8 vCPU-hours."]}}